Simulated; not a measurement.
{"formula": "Y4AlBi", "space_group": "F-43m", "property": "orbital make-up of the electronic states", "method": {"name": "r²SCAN, with Löwdin's projections of the states", "program": "our DFT code", "known_error": "In our tests on 61 crystals, our DFT code and VASP agreed within 0.05 eV on a centre and 1 point on a share nine times in ten, but another choice of orbitals often changes a share by 10 to 60% of itself, and typically moves a centre by 0.1 eV, or by 0.3 for an early metal's d and 0.7 for a metal's p."}, "notes": ["Our DFT code projects the states on free atoms' orbitals, made orthogonal by Löwdin's method, and our own script averages over energy, so counts and shares are approximate.", "The values leave out spin–orbit coupling."], "caution": "The crystal's structure or ground state is in some doubt; see the notes after the results.", "structure": {"cell": {"a": 14.106}, "sites": [["Y", "16e", 0.122, 0.122, 0.122], ["Y", "24f", 0.3032, 0, 0], ["Y", "24g", 0.5638, 0.25, 0.25], ["Al", "16e", 0.9045, 0.9045, 0.9045], ["Bi", "16e", 0.3486, 0.3486, 0.3486]], "relaxed_in": "r²SCAN", "starting_structure": "a calculated one from the Alexandria database"}, "values": {"filled_shells": null, "shares_at_the_fermi_level_percent": null}, "ground_state": {"method": "r²SCAN", "program": "our DFT code", "energy_above_hull_meV_per_atom": 83, "magnetic_order": "ferromagnetic", "kind_of_order_is_decided_in_this_method": false}, "notes_on_the_results": {"notes": ["A run for this analysis departs from the ground state's: a moment differs by 0.39 μB. So one of the two isn't converged, or they are in different states. For that reason its figures, which follow, don't count as the crystal's values. Filled states per atom, of the shells that this analysis covers, with their centre, and in brackets their mean energies around the 10% and the 90% mark: Y 4d, 2.0 electrons at −1.41 eV (−4.33 to −0.22); Al 3p, 2.4 electrons at −1.62 eV (−3.49 to −0.48); Bi 6s, 1.6 electrons at −11.38 eV (−11.88 to −10.05); Bi 6p, 3.7 electrons at −2.98 eV (−4.13 to −1.40). Energies are from the Fermi level, and states are counted down to −17 eV. A shell may have gaps between its marks, and a little weight in a distant band can pull either one far out. The d shell of Y is wide enough to take in part of its neighbours' states, so its count can be too high.", "A run for this analysis departs from the ground state's: a moment differs by 0.39 μB. So one of the two isn't converged, or they are in different states. For that reason its figures, which follow, don't count as the crystal's values. States at the Fermi level, per eV and per atom of each element: Y 4d 0.734, Al 3p 0.554, Bi 6s 0.005 and Bi 6p 0.069. So the states there are 76% Y 4d, 14% Al 3p, 2% Bi 6p and 8% in other orbitals. The d shell of Y is wide enough to take in part of its neighbours' states, so its share can be too high. All the states, of both spins, per eV and atom: 0.646 at the Fermi level. Below it they average 0.871 over 0.3 eV and 0.805 over 1.5 eV, and above it 0.727 and 1.013. Within 1.5 eV of the Fermi level, and averaged over about 0.1 eV, that density is highest (1.63) at +1.35 eV. It is lowest (0.45) at −0.50 eV.", "The remaining notes are on the crystal's structure and ground state.", "The magnetic order is undecided, since a rougher run with opposed spins, which are slight within the atomic spheres, ended near or below parallel spins and wasn't followed up. DFT often gives a metal weak moments that the real one lacks, so this one's may not be real."]}, "run_times": {"this_property": ["Our DFT code, r²SCAN single point with density of states, 2 runs (24 atoms, 8×8×8 k-mesh for the density of states, spin-polarised): 6.4 min (5×5×5 k-mesh) and 7.2 min (7×7×7 k-mesh) on 16 vCPUs (Intel Xeon)."]}}